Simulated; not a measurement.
{"formula": "Ge7Si9", "space_group": "Pm", "property": "point defect", "of": {"defect": "Sb on Ge's site", "site": ["Ge", "1a", 0.6266, 0, 0.6267]}, "method": {"name": "HSE06 supercell at one k-point, with the atoms held where r²SCAN left them after a search in PBEsol, and corrected for its size", "program": "VASP 6.6.1, with our DFT code for the band gap and the permittivities, and pydefect 0.10.1 for the correction"}, "notes": ["Only the nearest neighbours are listed, so longer bonds may be left out.", "A shallow level's depth isn't the hybrid's own, since the model takes its mass and permittivity from the study in r²SCAN."], "caution": "Some of these results are doubtful; see the notes after them.", "structure": {"cell": {"a": 11.069, "b": 3.915, "c": 15.656, "beta": 90}, "sites": [["Ge", "1a", 0, 0, 0], ["Ge", "1a", 0.0033, 0, 0.4967], ["Ge", "1a", 0.0076, 0, 0.2487], ["Ge", "1a", 0.1261, 0, 0.6267], ["Ge", "1a", 0.1308, 0, 0.8733], ["Ge", "1a", 0.4998, 0, 0.4986], ["Ge", "1a", 0.6266, 0, 0.6267], ["Ge", "1a", 0.6306, 0, 0.3724], ["Ge", "1b", 0.253, 0.5, 0.1226], ["Ge", "1b", 0.2568, 0.5, 0.6262], ["Ge", "1b", 0.3813, 0.5, 0.2502], ["Ge", "1b", 0.3837, 0.5, 0.9964], ["Ge", "1b", 0.7574, 0.5, 0.625], ["Ge", "1b", 0.8768, 0.5, 0.2483], ["Si", "1a", 0.1286, 0, 0.1228], ["Si", "1a", 0.1329, 0, 0.3737], ["Si", "1a", 0.5038, 0, 0.7532], ["Si", "1a", 0.5066, 0, 0.2467], ["Si", "1a", 0.5094, 0, 0.9981], ["Si", "1a", 0.6292, 0, 0.123], ["Si", "1a", 0.6314, 0, 0.8745], ["Si", "1a", 1.0005, 0, 0.7511], ["Si", "1b", 0.2536, 0.5, 0.3751], ["Si", "1b", 0.2565, 0.5, 0.8725], ["Si", "1b", 0.3753, 0.5, 0.4983], ["Si", "1b", 0.3824, 0.5, 0.7516], ["Si", "1b", 0.751, 0.5, 0.1225], ["Si", "1b", 0.7534, 0.5, 0.874], ["Si", "1b", 0.7551, 0.5, 0.3749], ["Si", "1b", 0.8739, 0.5, 0.9989], ["Si", "1b", 0.8781, 0.5, 0.4972], ["Si", "1b", 0.8799, 0.5, 0.7521]], "relaxed_in": "r²SCAN", "starting_structure": "a calculated one from the Open Quantum Materials Database"}, "values": {"host_band_gap_eV": 0.99, "stable_charges": [1, 0], "further_charges_may_be_stable": true, "transition_levels": [{"charges": "+1/0", "above_valence_band_eV": 0.96, "below_conduction_band_eV": 0.03, "kind": "shallow donor"}]}, "ground_state": {"method": "r²SCAN", "program": "our DFT code", "energy_above_hull_meV_per_atom": 9, "magnetic_order": "none"}, "notes_on_the_results": {"notes": ["Charges from +1 to −1 were calculated, in a supercell of 96 atoms whose images lie 11.1 Å apart. There, at one mean-value k-point, away from Γ, VASP relaxed twelve defect structures with PBEsol, and then, with r²SCAN, the best at each charge that the defect held. A relaxation stops, often at its first step in the second functional, once it is predicted to gain under 4 meV more in the first or 8 meV in the second, and that gain is counted. One that runs out of steps may have up to 50 meV left. The size correction (after Kumagai and Oba) uses a static permittivity of 13.1. Of three sites it is on the one that is lowest at a charge of +1, by 0.04 and 0.05 eV in PBEsol. Its other charges were started only there, and on another site its levels may differ. Of the 14 sites that Ge has, only three were calculated.", "VASP then ran HSE06 on two of the defect's structures and on the perfect cell, with the atoms held. Those are the states that were stable in r²SCAN or might become so, and the hybrid hasn't tested any other charge. The valence-band top is the perfect cell's highest level, moved by r²SCAN's step from its k-point to the true top, and the gap of 1.0 eV is HSE06's by our DFT code.", "As the Fermi level rises through the gap, the defect's charge goes from +1 to 0. (+1/0) is shallow: no deeper state of its electron was found, and a hydrogen-like model with a calculated band mass of 0.32 free-electron masses binds it by roughly 0.025 eV. No negative state was found to be stable in the gap.", "Counting from the valence-band top, the study from r²SCAN's energies, in the same gap, has (+1/0) shallow, about 0.025 eV from the conduction-band bottom by a hydrogen-like model.", "At a charge of +1, it has 1 Si at 2.57 Å and 3 Ge at 2.61 Å, where Ge had 1 Si at 2.40 Å and 3 Ge at 2.44 Å.", "In HSE06 some of the charge is in a band at a charge of 0, so that state is left out.", "At a charge of −1 the extra electrons spread widely from each of the search's usual starting structures that settled in PBEsol, whose conduction band lies too low. So four distorted starting structures were relaxed again at a k-point where that band lies 0.35 eV higher. None gave a settled structure with those electrons localised in the gap. A DX centre isn't ruled out.", "These further numbers aren't settled. A state at a charge of 0 isn't counted, since some of the charge is in a band. If it is counted, then by HSE06's own states, at +1 and 0, (+1/0) lies 0.10 eV inside the conduction band. The energy of so spread an electron depends on the cell. At its one k-point, the perfect crystal's lowest empty level lies 0.35 eV above the conduction-band bottom, and the electron gains up to 0.06 eV by exchange with itself.", "The remaining notes are on the crystal's structure and ground state.", "At its size, the gap in r²SCAN is typically 20 to 40% too narrow, by our tests, and can be under half the real one."], "on_the_method": {"known_error": "Twenty donors' levels were 0.13 eV from measured ones on average, but the eight deeper than 0.1 eV were 0.3 off and the worst 1.2."}}, "run_times": {"this_property": ["Our DFT code, r²SCAN single point (32 atoms, 12 k-points): 28 s on 4 vCPUs (Intel Xeon).", "Our DFT code, HSE06 single point with band energies (32 atoms, 18 k-points, bands at 5 k-points): 6.2 min on 32 vCPUs (Intel Xeon).", "Our DFT code, r²SCAN single point with band energies (32 atoms, 36 k-points, bands at 4 k-points): 14 s on 16 vCPUs (Intel Xeon).", "Our DFT code, r²SCAN DFPT Γ-point phonons, permittivity and Born charges with their ground state (32 atoms, 36 k-points, 144-point k-mesh for the field's response in a reduced basis): 2.4 h on 16 vCPUs (Intel Xeon).", "Our DFT code, r²SCAN DFPT permittivity and Born charges with their ground state (32 atoms, 162 k-points, 384-point k-mesh for the density and further k-points of its own for the field's response): 10 min on 32 vCPUs (Intel Xeon).", "pydefect, finite-size charge corrections, 12 runs: 2 s each on 4 vCPUs (AMD EPYC), summing to 24 s.", "Its runs, timed or not, include those on the perfect crystal, and the semilocal search for the defect's structures."]}}